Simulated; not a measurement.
{"material": "amorphous SiO₂/largely crystalline HfO₂ with an oxide layer of 75% Ba and 25% Nb", "family": "dipole layers between amorphous silica and largely crystalline hafnia", "design": {"dopant": "Nb", "codopant": "Ba", "share": 75}, "added_cations_1e14_per_cm2": {"Ba": 5.44, "Nb": 1.81}, "method": "Learned potentials made this structure. NEP89 quenched the two films, and PET-MAD relaxed them, and then, with every mass set to 25 u, melted the middle of the stack at 5000 K, held it at 3200 K for 4.5 ps, cooled it to 1400 K in 9 ps and then to 100 K, and relaxed it. r²SCAN at 500 eV (PAW, Γ point, dipole correction) then relaxed it for up to 12 steps, towards 0.12 eV/Å. Atoms tagged 0 stayed where the potentials put them, and those tagged 2 moved as one body. The undoped stacks' and crystalline oxides' values were calculated beforehand in the DFT code, with the same PAW files. A threshold shift is the vacuum step of a blank, which is the same stack with a layer of HfO₂, less this stack's.", "check_against_measurements": "This method missed its check: for six elements, differences between mean shifts were 0.32 V off, where 0.25 was allowed and predicting no change gives 0.44. That supports a large change's direction, and not its size. The other quantities are unchecked. No measured shift was compared for Ba. No measured shift was compared for Nb.", "limits": "There is no silicon channel, gate metal or fixed charge, and the layer was put at the interface by hand. The potentials have no explicit long-range electrostatics. PET-MAD's energies favour large dipoles more than r²SCAN's do, so it probably exaggerates differences between layers. The slab's free faces can set its gap. The melt's height is fixed by an assumed volume for each oxide, which the added thickness mostly repeats.", "note": "This is one small glass. Its step scatters from glass to glass by 0.6 to 1.2 V, depending on the layer, so only the mean of many is a prediction. A state's shares are as the DFT code divides it among the atoms, and another division would give other shares.", "zero_of_the_shifts": "The blank only adds HfO₂ to HfO₂, which should shift nothing, yet its vacuum step lies 0.26 ± 0.05 V from that of the stack with no layer, for an unknown cause. So the zero of these shifts is unsure by about that much, and those from the blank were mostly more negative than the measured ones.", "threshold_shift_of_all_cells_V": {"mean": -1.18, "standard_error": 0.075, "cells": 127, "mean_from_the_stack_with_no_layer": -0.92}, "r2SCAN": {"vacuum_step_hafnia_less_silica_eV": -0.708, "slab_gap_eV": 3.603, "highest_filled_state_shares": {"O": 0.94, "Si": 0.0, "Hf": 0.04, "Ba": 0.01, "Nb": 0.0}, "lowest_empty_state_shares": {"O": 0.34, "Si": 0.01, "Hf": 0.05, "Ba": 0.02, "Nb": 0.58}, "threshold_shift_V": -0.383, "largest_force_left_eV_per_angstrom": 0.084, "dopants": {"Ba": {"effective_coordination_number": 6.07, "oxygen_bond_angstrom": 2.744, "share_of_its_oxygens_on_Si": 0.21, "share_of_its_oxygens_on_Hf": 0.69}, "Nb": {"effective_coordination_number": 4.48, "oxygen_bond_angstrom": 1.903, "share_of_its_oxygens_on_Si": 0.11, "share_of_its_oxygens_on_Hf": 0.44}}, "Si_O_Si_bridges": 46, "oxygens_on_one_Si": 4, "O_O_bonds": 0}, "structure_from_the_learned_potentials": {"cell_angstrom": [10.5, 10.5, 30.0], "elements": "O O O Si O O Si Si O O O O O O Si O O Si Si O O O Si O O Si Si Si Si O O O Si Si O O O O O O O O O Si O Si O O O O O O Si Si Si O Si O Si O Si O O Si O Si Si O O O O O O O Hf Hf O O O Hf O O O Hf O Hf Hf O O O O Hf O Hf O O Hf O Hf O Hf O O Hf O Hf O O O O O O Hf O O O O Hf Hf Hf O O O O O Hf O Hf O O O Hf Hf Hf O O Hf O Hf O O O O O O O Ba O Ba O O O Ba O Nb O Nb Ba O Ba O O Ba", "tags": "0101010001001100011110011111000000101000011100110011001110000000111100112121111221111222211111112111122221221222211122112221111212112112212211211111111111111111111", "positions_angstrom": [[1.491, 1.993, 8.884], [2.47, 3.72, 10.597], [9.067, 2.102, 5.378], [3.752, 9.497, 13.47], [9.126, 8.83, 7.536], [2.306, 3.021, 13.212], [10.117, 4.784, 8.26], [3.852, 3.66, 6.547], [1.049, 8.034, 7.603], [4.407, 9.228, 10.26], [8.272, 7.332, 5.536], [5.706, 0.946, 8.105], [7.122, 2.16, 9.894], [0.316, 10.201, 8.661], [5.2, 6.271, 7.162], [8.322, 10.027, 5.341], [3.523, 3.583, 8.107], [0.869, 0.723, 9.726], [1.994, 4.118, 12.12], [0.351, 4.351, 12.233], [3.125, 10.156, 18.21], [2.605, 4.09, 5.635], [10.39, 8.672, 8.538], [3.199, 8.161, 12.755], [9.065, 6.32, 11.754], [7.293, 2.512, 11.497], [8.74, 0.067, 11.146], [9.604, 4.79, 11.34], [1.323, 4.971, 6.009], [8.034, 4.657, 5.732], [4.728, 7.453, 6.156], [4.507, 6.543, 8.609], [7.152, 0.854, 8.856], [3.943, 8.838, 6.452], [2.694, 7.317, 10.278], [4.949, 4.838, 6.457], [10.094, 4.784, 9.83], [9.481, 3.463, 7.556], [6.614, 1.457, 5.659], [8.233, 0.871, 7.637], [0.058, 4.29, 5.27], [7.749, 10.206, 9.882], [1.995, 10.419, 10.579], [3.842, 7.94, 9.309], [1.112, 4.947, 7.638], [1.286, 8.006, 5.99], [10.101, 0.92, 10.752], [3.865, 1.539, 9.983], [4.82, 10.1, 6.025], [6.773, 6.34, 7.423], [8.382, 3.787, 11.608], [10.063, 7.827, 9.841], [9.26, 3.594, 5.939], [5.319, 1.043, 6.515], [2.894, 2.748, 9.372], [4.768, 8.69, 19.631], [3.608, 0.099, 10.735], [9.29, 6.03, 7.62], [9.034, 8.709, 5.911], [0.013, 8.662, 5.262], [8.076, 6.075, 6.539], [2.578, 8.879, 5.601], [1.52, 6.485, 5.512], [8.101, 0.973, 6.014], [5.276, 9.2, 13.875], [2.341, 7.152, 11.869], [9.86, 7.743, 11.432], [0.788, 7.579, 12.129], [3.565, 8.89, 8.031], [4.25, 2.17, 6.119], [3.847, 0.222, 12.346], [7.989, 1.124, 12.122], [6.954, 5.418, 24.032], [8.425, 2.593, 18.252], [4.242, 5.655, 24.132], [4.463, 0.916, 19.236], [2.711, 5.172, 18.232], [6.818, 7.312, 20.429], [6.573, 3.246, 15.941], [4.358, 1.752, 24.171], [8.266, 0.303, 24.174], [1.832, 7.11, 15.822], [7.46, 4.003, 20.866], [6.988, 9.118, 19.345], [4.996, 5.49, 19.472], [7.023, 7.345, 23.345], [1.46, 3.611, 22.562], [5.32, 7.368, 24.564], [0.04, 3.535, 24.151], [0.296, 7.236, 20.9], [3.133, 0.716, 20.644], [2.351, 8.869, 16.629], [4.449, 8.221, 16.425], [9.415, 4.418, 17.407], [8.245, 1.475, 21.793], [1.746, 7.958, 18.569], [9.616, 9.126, 23.967], [2.807, 6.968, 20.807], [1.208, 6.061, 19.434], [3.656, 4.555, 15.626], [7.391, 1.943, 19.958], [8.082, 8.103, 24.738], [8.369, 6.228, 22.201], [9.232, 5.155, 23.725], [5.749, 2.002, 22.738], [3.751, 3.903, 19.525], [2.772, 2.162, 23.089], [4.952, 5.442, 22.317], [0.945, 10.044, 20.552], [2.388, 5.068, 23.569], [3.037, 0.044, 24.331], [8.541, 9.059, 22.256], [6.444, 3.924, 22.583], [8.622, 10.377, 19.617], [3.237, 9.23, 22.073], [2.179, 4.159, 20.681], [10.315, 6.815, 24.211], [4.231, 8.982, 23.801], [9.789, 8.974, 20.637], [1.965, 5.139, 16.351], [4.689, 3.702, 24.646], [5.55, 0.063, 24.291], [8.077, 3.342, 23.63], [5.356, 2.696, 20.055], [10.052, 4.795, 19.59], [8.403, 5.822, 20.118], [6.156, 0.428, 15.722], [9.443, 1.847, 23.508], [0.286, 5.949, 17.593], [0.264, 0.397, 24.119], [8.872, 7.844, 19.268], [4.868, 6.954, 20.709], [6.886, 0.162, 22.665], [2.718, 9.078, 20.006], [7.814, 5.422, 18.274], [2.935, 7.395, 24.027], [1.745, 0.266, 22.598], [3.431, 2.391, 18.303], [1.352, 6.873, 22.82], [5.856, 8.816, 22.398], [0.425, 1.874, 22.028], [0.162, 5.158, 22.27], [0.894, 8.842, 22.934], [0.676, 3.493, 16.58], [9.12, 9.134, 11.874], [6.402, 0.941, 18.299], [9.411, 7.874, 16.595], [2.595, 5.63, 12.344], [0.609, 1.389, 14.666], [0.75, 10.0, 16.559], [6.981, 8.876, 17.416], [8.849, 1.343, 15.806], [4.515, 2.349, 14.322], [2.872, 9.994, 14.737], [7.297, 1.707, 16.637], [6.24, 0.232, 20.616], [5.954, 8.939, 15.683], [7.358, 5.152, 13.881], [8.892, 5.182, 15.711], [5.596, 5.695, 16.959], [6.124, 3.011, 12.431], [7.007, 7.514, 15.15], [0.858, 1.393, 18.544]]}, "structure_after_r2SCAN": {"cell_angstrom": [10.5, 10.5, 30.0], "elements": "O O O Si O O Si Si O O O O O O Si O O Si Si O O O Si O O Si Si Si Si O O O Si Si O O O O O O O O O Si O Si O O O O O O Si Si Si O Si O Si O Si O O Si O Si Si O O O O O O O Hf Hf O O O Hf O O O Hf O Hf Hf O O O O Hf O Hf O O Hf O Hf O Hf O O Hf O Hf O O O O O O Hf O O O O Hf Hf Hf O O O O O Hf O Hf O O O Hf Hf Hf O O Hf O Hf O O O O O O O Ba O Ba O O O Ba O Nb O Nb Ba O Ba O O Ba", "tags": "0101010001001100011110011111000000101000011100110011001110000000111100112121111221111222211111112111122221221222211122112221111212112112212211211111111111111111111", "positions_angstrom": [[1.491, 1.993, 8.884], [2.546, 3.754, 10.569], [9.067, 2.102, 5.378], [4.056, 9.526, 13.352], [9.126, 8.83, 7.536], [2.567, 3.12, 13.193], [10.117, 4.784, 8.26], [3.852, 3.66, 6.547], [1.049, 8.034, 7.603], [4.457, 9.233, 10.214], [8.272, 7.332, 5.536], [5.706, 0.946, 8.105], [7.17, 2.173, 9.86], [0.356, 10.19, 8.656], [5.2, 6.271, 7.162], [8.322, 10.027, 5.341], [3.523, 3.583, 8.107], [0.89, 0.714, 9.732], [2.14, 4.17, 12.103], [0.49, 4.317, 12.211], [3.663, 10.175, 17.991], [2.605, 4.09, 5.635], [10.39, 8.672, 8.538], [3.332, 8.234, 12.694], [9.193, 6.286, 11.76], [7.364, 2.516, 11.466], [8.735, 0.04, 11.139], [9.726, 4.754, 11.348], [1.323, 4.971, 6.009], [8.034, 4.657, 5.732], [4.728, 7.453, 6.156], [4.507, 6.543, 8.609], [7.152, 0.854, 8.856], [3.943, 8.838, 6.452], [2.691, 7.368, 10.267], [4.949, 4.838, 6.457], [10.159, 4.783, 9.822], [9.481, 3.463, 7.556], [6.614, 1.457, 5.659], [8.233, 0.871, 7.637], [0.058, 4.29, 5.27], [7.743, 10.192, 9.866], [2.042, 10.453, 10.597], [3.855, 7.947, 9.304], [1.112, 4.947, 7.638], [1.286, 8.006, 5.99], [10.111, 0.877, 10.744], [3.892, 1.544, 9.909], [4.82, 10.1, 6.025], [6.773, 6.34, 7.423], [8.522, 3.727, 11.59], [10.099, 7.826, 9.846], [9.26, 3.594, 5.939], [5.319, 1.043, 6.515], [2.901, 2.75, 9.361], [5.35, 8.726, 19.408], [3.671, 0.118, 10.683], [9.29, 6.03, 7.62], [9.034, 8.709, 5.911], [0.013, 8.662, 5.262], [8.076, 6.075, 6.539], [2.578, 8.879, 5.601], [1.52, 6.485, 5.512], [8.101, 0.973, 6.014], [5.592, 9.193, 13.625], [2.407, 7.231, 11.877], [9.917, 7.742, 11.443], [0.855, 7.674, 12.155], [3.565, 8.89, 8.031], [4.25, 2.17, 6.119], [4.024, 0.273, 12.255], [7.984, 1.105, 12.094], [7.573, 5.464, 23.774], [8.955, 2.605, 17.942], [4.86, 5.701, 23.874], [5.035, 0.929, 18.986], [3.263, 5.18, 17.95], [7.377, 7.302, 20.184], [6.997, 3.234, 15.745], [4.977, 1.799, 23.913], [8.884, 0.35, 23.916], [2.293, 7.166, 15.573], [8.041, 4.042, 20.596], [7.547, 9.137, 19.08], [5.513, 5.525, 19.243], [7.642, 7.392, 23.087], [2.078, 3.657, 22.304], [5.939, 7.414, 24.306], [0.658, 3.582, 23.893], [0.801, 7.254, 20.587], [3.714, 0.775, 20.404], [2.818, 8.885, 16.477], [4.918, 8.224, 16.186], [9.934, 4.448, 17.135], [8.857, 1.532, 21.526], [2.353, 7.933, 18.347], [10.235, 9.172, 23.709], [3.349, 6.998, 20.622], [1.77, 6.039, 19.192], [4.21, 4.702, 15.363], [7.975, 1.956, 19.69], [8.701, 8.15, 24.48], [8.988, 6.274, 21.942], [9.851, 5.201, 23.467], [6.368, 2.048, 22.48], [4.317, 3.904, 19.227], [3.391, 2.208, 22.831], [5.571, 5.488, 22.059], [1.533, 10.061, 20.288], [3.006, 5.114, 23.31], [3.655, 0.091, 24.073], [9.16, 9.105, 21.998], [7.062, 3.97, 22.325], [9.189, 10.447, 19.354], [3.849, 9.281, 21.815], [2.759, 4.163, 20.393], [10.934, 6.861, 23.953], [4.85, 9.028, 23.543], [10.352, 9.027, 20.347], [2.48, 5.201, 16.08], [5.308, 3.749, 24.388], [6.168, 0.109, 24.033], [8.696, 3.388, 23.372], [5.932, 2.723, 19.753], [10.626, 4.767, 19.339], [9.014, 5.854, 19.885], [6.596, 0.428, 15.483], [10.062, 1.893, 23.25], [0.808, 5.978, 17.35], [0.883, 0.444, 23.86], [9.387, 7.927, 18.986], [5.438, 6.978, 20.488], [7.504, 0.208, 22.407], [3.292, 9.092, 19.768], [8.382, 5.477, 18.048], [3.554, 7.442, 23.769], [2.364, 0.312, 22.34], [4.014, 2.392, 17.992], [1.97, 6.919, 22.562], [6.475, 8.863, 22.14], [1.041, 1.917, 21.761], [0.787, 5.206, 22.0], [1.512, 8.888, 22.676], [1.204, 3.529, 16.32], [9.12, 9.107, 11.864], [6.971, 0.907, 18.047], [9.88, 7.866, 16.289], [2.672, 5.706, 12.317], [1.058, 1.371, 14.522], [1.198, 9.991, 16.458], [7.428, 8.838, 17.163], [9.267, 1.284, 15.456], [4.775, 2.35, 14.373], [3.293, 10.071, 14.665], [7.782, 1.699, 16.374], [6.831, 0.279, 20.372], [6.4, 8.958, 15.411], [7.504, 5.124, 13.795], [9.316, 5.182, 15.46], [6.124, 5.808, 16.815], [6.199, 3.071, 12.36], [7.479, 7.58, 14.837], [1.39, 1.472, 18.409]]}, "run_times": ["melt and quench of 2 cells with the learned potential PET-MAD, 64 runs (163 atoms): 2,901 to 10,385 s each on 4 vCPUs (AMD EPYC, Intel Xeon).", "r²SCAN relaxation, 127 runs (163 atoms): 127 to 1,508 s each on 16 vCPUs (AMD EPYC, Intel Xeon).", "HSE06 single point, 4 runs (163 atoms): 476 to 915 s each on 16 vCPUs (AMD EPYC, Intel Xeon)."]}